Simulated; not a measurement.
{"formula": "YBiHgO4", "space_group": "C2/m", "property": "effective masses", "method": {"name": "r²SCAN without spin–orbit coupling or phonons, as the bare bands' conductivity masses, averaged over each edge's carriers at 300 K", "program": "The DFT code and BoltzTraP2 26.3.1", "known_error": "Without spin–orbit coupling, masses in compounds of Tl, Pb, Bi, Po or At can be far off, and in our tests on two lead chalcogenides were about four times the measured ones or more."}, "notes": ["A carrier's mass is the harmonic mean over directions.", "The distance to the next band is the least at one k-point, among the states within 0.1 eV of the edge.", "Spin–orbit coupling on its heavy atoms can change the masses markedly.", "Coordinates of k are in the reciprocal axes of the conventional cell.", "The remaining notes are on the crystal's structure and ground state.", "With spin–orbit coupling a gap in r²SCAN is usually too narrow, so it needn't be nearer the real one than the gap without."], "structure": {"cell": {"a": 13.516, "b": 3.686, "c": 10.448, "beta": 122.12}, "sites": [["Y", "4i", 0.1258, 0, 0.467], ["Bi", "4i", 0.345, 0, 0.2004], ["Hg", "4i", 0.3919, 0, 0.8384], ["O", "4i", 0.0808, 0, 0.6498], ["O", "4i", 0.2667, 0, 0.3999], ["O", "4i", 0.3166, 0, 0.9575], ["O", "4i", 0.4603, 0, 0.7092]], "relaxed_in": "r²SCAN", "starting_structure": "a calculated one, made by putting other elements into a structure from the Materials Project or the Crystallography Open Database and relaxing it with the learned potential PET-OMat"}, "values": {"electron_mass_mₑ": 1.5, "electron_masses_by_direction_mₑ": {"along b": 0.93, "at 4° from a": 1.5, "at 4° from the normal to the ab plane": 3.9}, "electron_density_of_states_mass_mₑ": 2.3, "effective_density_of_conduction_states_at_300_K_per_cm3": 8.9e+19, "conduction_bottom_at": "near k = (0.52, 0, −0.68)", "distance_to_the_next_conduction_band_eV": 0.14, "hole_mass_mₑ": 1.6, "hole_masses_by_direction_mₑ": {"at 9° from c": 0.87, "at 9° from the normal to the bc plane": 1.9, "along b": 3.9}, "hole_density_of_states_mass_mₑ": 2.8, "effective_density_of_valence_states_at_300_K_per_cm3": 1.2e+20, "valence_top_at": "near k = (0, 0.21, 0)", "distance_to_the_next_valence_band_eV": 0.64}, "ground_state": {"method": "r²SCAN", "program": "dft", "energy_above_hull_meV_per_atom": 39, "magnetic_order": "none"}, "notes_on_the_results": {"notes": ["The remaining notes are on the crystal's structure and ground state.", "Without spin–orbit coupling, a wide gap in r²SCAN of an oxide of Bi is typically within about 10% of the measured edge of absorption."]}, "run_times": {"this_property": ["r²SCAN single point with band energies, 5 runs (14 atoms, 48 k-points): from 6 s (bands at 69 k-points) to 22 s (bands at 280 k-points) on 16 vCPUs, summing to 76 s.", "r²SCAN single point with band energies (14 atoms, 48 k-points, bands at 2 k-points): 12 s on 4 vCPUs (Intel Xeon).", "BoltzTraP2, band interpolation and Boltzmann transport (14 atoms, 4 bands, 559 irreducible k-points): 5 s on 4 vCPUs (AMD EPYC).", "Together these used 21 vCPU-minutes."]}}